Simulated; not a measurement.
{"fragment": "HF", "formula": "HF", "face": "Rh(211)", "about": "Part of a network of reactions for the thermal atomic layer deposition of Rh on itself. The slab was cut from the crystal at rev-vdW-DF2's lattice (a = 3.811 Å), and is 8.4 Å thick, with its lowest 50% of atoms held. It has (111) terraces three atoms wide, between (100) steps. In rev-vdW-DF2's tests of this slab with Cl, CO and an adatom, a finer k-mesh than the energies' moved an energy of adsorption by up to 0.02 eV (1.3%), a wider cell (where the site was the same) by 0.006 eV (0.4%), and more held layers by 0.03 eV (1.7%), where the percentages are of those energies' mean size. The clean slab has no moment in rev-vdW-DF2, but r²SCAN+rVV10 has a magnetic state that is 2 meV an atom lower, which isn't used.", "method": "Plane-wave PAW DFT. rev-vdW-DF2 made the structures and vibrations, from starts that learned potentials proposed, and r²SCAN+rVV10, optB88-vdW and RPBE are single points on those structures. optB88-vdW is close kin to rev-vdW-DF2, so their agreement shows little, and RPBE has no dispersion, so it binds large fragments too weakly. A star marks what is adsorbed. Each fragment is alone in its cell on a clean face, where a film that grows is crowded and rough. Energies are electronic, with no zero-point energy unless they say so. The slab is Rh72, with its lowest 36 atoms held, in a cell of 1.07 nm² by 22.5 Å, with a dipole correction. Its k-mesh is 2×2 shifted for structures and 3×3 for energies, which are extrapolated from a Gaussian smearing of 0.2 eV. Each energy had a search for lower electronic states. rev-vdW-DF2's also tested for a magnet, and the other methods have spin only where it found one. Free molecules and solids were relaxed in rev-vdW-DF2 too, in cells and meshes of their own, and each method has one cutoff for them and the slab. Atoms count as bonded within 1.22 times the sum of their covalent radii plus 0.1 Å, and hollows of different stacking aren't told apart. Wavenumbers are with the slab held still, so by the reduced mass the stretch of a bond to one of its atoms is too low, by up to about half where that atom is much the lighter.", "search": "The learned potential PET-MAD relaxed 32 starts, which were made by docking it at random sites. It then tried 16 changes to the lowest. Another learned potential relaxed 48 more starts. DFT relaxed 5 of the proposed structures.", "known_errors": ["Against 9 binding energies of H, O and small molecules on Ru, Rh and Ir, derived from measurements, the mean absolute error was 0.33 eV (29% of the mean size) in rev-vdW-DF2, 0.49 (43%) in r²SCAN+rVV10, 0.33 (29%) in optB88-vdW and 0.29 (25%) in RPBE. In rev-vdW-DF2, all of them were too strong. RPBE's error is mostly that of NH₃ and two alkanes, which it binds too weakly or not at all. In rev-vdW-DF2, 7 differences between them of over 0.2 eV (0.61 on average) were 25% off, and 100% had the right sign. So rev-vdW-DF2 missed our pass mark (0.2 eV and 25%, with differences under 50% off and 85% right in sign). Trends between faces are barely tested. No measured case had a halogen, a precursor or a large ligand, or was on Mo or a compound.", "A random 75 early fragments were searched again, about three times as hard and from another seed. In rev-vdW-DF2 that found a state over 0.1 eV lower (3% of a mean formation energy) in 6 of them, by at most 0.8 eV. The larger ones among them had had about 50 to 65 starts on PET-MAD, where later ones have 112."], "adsorption_energy_eV": {"reaction": "HF(g) → HF*", "rev-vdW-DF2": -0.34, "r²SCAN+rVV10": -0.45, "optB88-vdW": -0.35, "RPBE": -0.09, "range": "0.36 eV, 117% of their mean size (0.11 eV without RPBE)", "signs": "agree"}, "desorption": {"about": "Whole, by detailed balance with an ideal gas, assuming that every collision sticks with no barrier, on 15 sites a nm². It may react sooner. The adsorbate's atoms vibrate harmonically on a rigid slab, with imaginary modes and those under 50 cm⁻¹ raised to that, which understates the entropy of what is loosely bound.", "°C": [200, 300, 400], "rev-vdW-DF2_zero_point_change_on_adsorbing_eV": 0.03, "free_energy_of_adsorption_at_10_Pa_eV": {"rev-vdW-DF2": [0.61, 0.81, 1.0], "r²SCAN+rVV10": [0.5, 0.69, 0.88], "optB88-vdW": [0.59, 0.79, 0.98], "RPBE": [0.86, 1.05, 1.24]}, "log10_rate_constant_per_s": {"rev-vdW-DF2": [10.8, 11.3, 11.6], "r²SCAN+rVV10": [9.5, 10.3, 10.8], "optB88-vdW": [10.6, 11.1, 11.5], "RPBE": [13.4, 13.5, 13.5], "range": [3.9, 3.2, 2.7], "range_without_RPBE": [1.3, 1.0, 0.8]}}, "in_rev-vdW-DF2": {"bonded": "no bond to the slab", "bonds_to_the_slab_Å": "none, and the nearest contact is 2.52 Å", "own_bonds_Å": {"F1–H2": 0.96}, "bader_charge_e": -0.07, "bader_charges_e": {"F1": -0.72, "H2": 0.65}, "work_function_eV": {"clean": 5.15, "with_it": 5.35}, "largest_move_of_a_slab_atom_Å": 0.03, "wavenumbers_cm-1": "23 74 109 317 468 3337", "structure_Å": "F1 0.00 0.00 1.85; H2 0.40 0.47 1.12"}, "run_times": ["a search for a fragment's poses with the learned potential PET-MAD (74 atoms): 165 s on 16 vCPUs (AMD EPYC).", "relaxations with a learned potential, and not DFT (74 atoms): 8 s on one shared H100.", "rev-vdW-DF2 relaxation of a slab, 6 runs (72 to 74 atoms): 34 to 245 s each on 16 vCPUs (AMD EPYC, Intel Xeon).", "rev-vdW-DF2 single point on a slab, with a search for lower electronic states, 3 runs (72 to 74 atoms): 15 to 469 s each on 16 vCPUs (AMD EPYC, Intel Xeon).", "r²SCAN+rVV10 single point on a slab, with a search for lower electronic states, 2 runs (72 to 74 atoms): 139 to 422 s each on 16 vCPUs (AMD EPYC, Intel Xeon).", "optB88-vdW single point on a slab, with a search for lower electronic states, 2 runs (72 to 74 atoms): 33 to 40 s each on 16 vCPUs (AMD EPYC).", "RPBE single point on a slab, with a search for lower electronic states, 2 runs (72 to 74 atoms): 38 to 59 s each on 16 vCPUs (AMD EPYC, Intel Xeon).", "rev-vdW-DF2 force constants of an adsorbate by finite differences in the DFT code (74 atoms): 458 s on 16 vCPUs (Intel Xeon)."]}